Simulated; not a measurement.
{"material": "amorphous Ga₂₆S₇₄", "nominal_atomic_percent": {"Ga": 26.0, "S": 74.0}, "how_its_cells_were_made": "A learned potential (a NEP) cooled 6 melts of about 100 atoms (starting temperature 1200 K) at 0.7 K/ps, under 0.3 GPa, and another, PET-MAD, annealed them. VASP, in r²SCAN+rVV10 without spin, then relaxed each glass's atoms and volume at 0 K. The melts were cooled under a load, which was chosen to bring six trial glasses near their measured densities. So fast a quench leaves more disorder than a real glass has, and the composition may really crystallise or unmix.", "cell": "Number 1 of 6. One cell's values scatter about the glass's.", "atoms_in_the_cell": {"Ga": 26, "S": 74}, "structure": {"method": "A learned potential's quench, last relaxed in r²SCAN+rVV10 by our DFT code.", "cubic_cell_side_angstrom": 13.558, "positions_angstrom": {"Ga": [[6.07, 4.36, 2.93], [2.78, 4.89, 12.75], [11.14, 8.12, 1.36], [3.0, 12.29, 10.82], [7.27, 1.76, 8.33], [7.69, 7.63, 1.95], [6.53, 12.2, 9.91], [9.18, 1.77, 5.85], [8.66, 0.69, 2.82], [12.51, 1.88, 8.07], [4.52, 1.76, 10.44], [9.49, 5.9, 0.04], [7.22, 9.29, 10.09], [11.13, 3.56, 10.26], [9.8, 10.7, 2.9], [0.01, 5.27, 9.5], [5.6, 3.12, 0.25], [13.27, 3.31, 2.89], [6.57, 7.33, 5.1], [4.78, 10.19, 12.6], [7.29, 4.7, 6.54], [12.87, 5.17, 13.51], [10.1, 13.19, 9.5], [5.79, 7.06, 12.39], [5.88, 1.22, 4.74], [2.85, 2.41, 3.65]], "S": [[11.43, 0.38, 1.41], [8.8, 3.31, 7.56], [8.03, 0.44, 10.08], [12.02, 4.11, 8.19], [11.62, 7.27, 7.64], [1.87, 9.51, 7.66], [9.59, 0.8, 0.66], [5.3, 5.48, 7.6], [13.07, 10.43, 2.86], [6.87, 10.89, 11.8], [1.39, 5.93, 0.85], [11.62, 5.29, 5.0], [10.12, 10.02, 0.81], [7.87, 7.54, 13.25], [3.69, 0.98, 5.13], [6.45, 0.33, 2.79], [12.68, 3.5, 5.09], [10.44, 9.96, 9.39], [3.0, 6.39, 9.53], [4.34, 11.86, 0.62], [12.96, 7.44, 9.18], [12.97, 8.38, 2.71], [4.63, 8.33, 0.25], [10.65, 12.52, 7.42], [6.96, 9.66, 4.82], [7.4, 9.84, 2.81], [11.79, 3.79, 1.31], [2.38, 2.41, 10.77], [8.93, 4.04, 12.49], [3.25, 10.13, 10.99], [2.25, 2.72, 12.82], [12.68, 0.56, 13.34], [9.9, 12.66, 3.85], [13.06, 4.1, 11.44], [8.43, 6.43, 5.81], [9.26, 4.65, 10.54], [7.33, 0.42, 6.43], [4.13, 3.52, 1.94], [3.72, 13.44, 13.12], [9.67, 6.5, 2.3], [4.52, 13.25, 9.4], [1.05, 1.57, 2.66], [5.02, 4.83, 12.3], [12.49, 12.07, 13.03], [4.78, 7.11, 6.52], [0.86, 12.85, 10.41], [2.02, 4.92, 8.5], [3.88, 10.2, 7.52], [12.66, 6.83, 5.87], [11.52, 6.96, 12.94], [0.68, 11.07, 13.31], [3.93, 10.9, 5.59], [7.47, 3.64, 1.37], [1.18, 9.76, 5.76], [5.78, 3.11, 9.25], [10.24, 9.16, 4.58], [1.11, 1.36, 7.75], [1.0, 12.95, 8.36], [5.47, 1.1, 12.53], [2.53, 4.75, 4.22], [9.37, 8.41, 10.1], [5.93, 3.58, 5.04], [2.05, 6.62, 11.33], [9.38, 2.58, 3.85], [8.88, 9.95, 5.83], [2.02, 11.63, 5.37], [1.1, 11.14, 1.82], [11.22, 0.72, 6.48], [7.02, 10.7, 8.34], [10.41, 11.37, 10.87], [5.87, 6.7, 3.0], [1.04, 5.33, 3.04], [11.58, 1.27, 10.11], [5.93, 7.49, 10.2]]}}, "density": {"method": "The volume that VASP's r²SCAN+rVV10 gave after the learned potential's quench.", "known_error": "It was about 4% under the measured density in 32 chalcogenide glasses and films.", "g_per_cm3": 2.79}, "thermal_conductivity": {"method": "Calculated by the harmonic theory of Allen and Feldman, in r²SCAN+rVV10 without spin, by our plane-wave PAW DFT code. That relaxed the cell's atoms again at its volume, to 0.003 eV/Å, and found its force constants by perturbation theory, at 420 eV and Γ. They were interpolated to 4×4×4 wavevectors. The long-ranged forces of the Born charges are left out in this cell, where the filled and empty levels at that k-point, which may be a defect's, lie within 0.5 eV, and the levels there are smeared by 0.05 eV. A mode's diffusivity sums its couplings to the others by the heat flux, and we gave that sum's delta function a Gaussian's standard deviation of 0.64 meV, which is four spacings of the lower half of the modes. The modes have Bose–Einstein statistics, and the structure is frozen at every temperature. Anharmonicity, the long free paths of sound waves, any electrons' heat and a film's interfaces are left out.", "known_error": "It usually reads low, and it failed its check on changes. For about 35 chalcogenide glasses and films at room temperature, it gave a median of about 0.75 of the measured value, and 0.6 to 1.15 for eight in ten. Most bulk selenides read about 0.7, as did Ge₂Sb₂Te₅, the best-measured film, while one laboratory's films and two Te-rich glasses mostly read high. It followed the changes among bulk Ge–Ga–Se glasses, but among like tellurides it did worse than assuming none. Other temperatures are unchecked, and many such glasses soften or crystallise below 600 K.", "at_300_k_w_per_m_k": 0.205, "along_x_y_and_z_at_300_k_w_per_m_k": [0.201, 0.208, 0.206], "by_temperature_w_per_m_k": {"100 K": 0.173, "150 K": 0.189, "200 K": 0.198, "250 K": 0.202, "300 K": 0.205, "400 K": 0.208, "500 K": 0.209, "600 K": 0.21}}, "run_times": ["r²SCAN+rVV10 relaxation, perturbation theory and Allen–Feldman sums in our DFT code (100 atoms): 543 s on 16 vCPUs (AMD EPYC)."]}